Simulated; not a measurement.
{"formula": "Cr2Pt9Ge", "space_group": "P4/mmm", "property": "orbital make-up of the electronic states", "method": {"name": "r²SCAN, with Löwdin's projections of the states", "program": "our DFT code", "known_error": "In our tests on 61 crystals, our DFT code and VASP agreed within 0.05 eV on a centre and 1 point on a share nine times in ten, but another choice of orbitals often changes a share by 10 to 60% of itself, and typically moves a centre by 0.1 eV, or by 0.3 for an early metal's d and 0.7 for a metal's p."}, "notes": ["Our DFT code projects the states on free atoms' orbitals, made orthogonal by Löwdin's method, and our own script averages over energy, so counts and shares are approximate.", "A shell's centre is the mean energy of the middle 80% of its filled states, over all its element's atoms, and its marks are the means around their 10% and 90% points. Its count includes its share of the bonds, so a formally empty shell has one too.", "Energies are from the Fermi level, and states are counted down to −12 eV, or −17 for Cr 3d, Ge 4s and Ge 4p. A shell may have gaps between its marks, so its centre is a mean and needn't be a level. Weight in a distant band can pull a mark far out, and the centre too.", "Densities of states are of both spins, and are converged to about 5%, except beside narrow peaks and in dips. Those at the Fermi level are averaged over about 0.1 eV, so beside a steep edge they take in its tail.", "The rest of the states lies in shells that aren't named, such as most elements' outer s, or in no orbital, as between the atoms. Most metals' empty p shells aren't projected on, so their neighbours' counts and shares take in part of that weight.", "These states are calculated without spin–orbit coupling, which would split Pt 5d.", "The remaining notes are on the crystal's structure and ground state.", "r²SCAN puts the magnetic metals Cr, Fe and Co too low in energy beside many of their compounds, so one that has been made can seem unstable, most of all where that element is among its competing phases.", "r²SCAN can give a metal moments that are too large, or that the real one lacks, and can choose the wrong order."], "caution": "The crystal's structure or ground state is in some doubt; see the notes after the results.", "structure": {"cell": {"a": 3.908, "c": 11.739}, "sites": [["Cr", "2g", 0, 0, 0.3374], ["Pt", "1c", 0.5, 0.5, 0], ["Pt", "2e", 0, 0.5, 0.5], ["Pt", "2h", 0.5, 0.5, 0.3333], ["Pt", "4i", 0, 0.5, 0.1685], ["Ge", "1a", 0, 0, 0]], "relaxed_in": "r²SCAN", "starting_structure": "a calculated one from the Alexandria database"}, "values": {"filled_shells": {"Cr 3d": {"electrons_per_atom": 4.9, "centre_eV": -2.12, "lower_mark_eV": -5.3, "upper_mark_eV": -0.4}, "Pt 5d": {"electrons_per_atom": 9.0, "centre_eV": -3.65, "lower_mark_eV": -6.1, "upper_mark_eV": -1.1}, "Ge 4s": {"electrons_per_atom": 1.6, "centre_eV": -9.11, "lower_mark_eV": -11.6, "upper_mark_eV": -1.6}, "Ge 4p": {"electrons_per_atom": 2.6, "centre_eV": -5.45, "lower_mark_eV": -7.9, "upper_mark_eV": -1.8}}, "states_at_the_fermi_level_per_eV_per_atom": 1.05, "mean_states_per_eV_per_atom_in_ranges_from_the_fermi_level": {"−1.5 to 0 eV": 0.92, "−0.3 to 0 eV": 0.99, "0 to 0.3 eV": 0.9, "0 to 1.5 eV": 0.48}, "shares_at_the_fermi_level_percent": {"Pt 5d": 69, "Cr 3d": 24, "Ge 4p": 1, "the rest": 5}, "states_at_the_fermi_level_per_eV_per_atom_of_its_element": {"Cr 3d": 1.51, "Pt 5d": 0.97, "Ge 4s": 0.057, "Ge 4p": 0.16}}, "ground_state": {"method": "r²SCAN", "program": "our DFT code", "energy_above_hull_meV_per_atom": 40, "magnetic_order": "ferromagnetic", "kind_of_order_is_decided_in_this_method": false}, "notes_on_the_results": {"notes": ["Within 1.5 eV of the Fermi level the density of states, per eV and atom and averaged over about 0.1 eV, is highest (1.16) at the lower end of that range. Within 1.5 eV of the Fermi level it is lowest (0.20) at +0.95 eV.", "The remaining notes are on the crystal's structure and ground state.", "The magnetic order is undecided, since the lowest states are too close to rank with confidence."]}, "run_times": {"this_property": ["Our DFT code, r²SCAN single point with density of states (12 atoms, 243 k-points, 1,734-point k-mesh for the density of states, spin-polarised): 53 s on 16 vCPUs (AMD EPYC)."]}}